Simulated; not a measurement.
{"series": "Guests put into the same voids of amorphous Ru₅₀Zr₅₀, in which only the guest changes", "guest": "Ru", "host": "amorphous Ru₅₀Zr₅₀", "what": "One extra Ru atom, put in turn into each cell's roomiest void and the roomiest that lies 4.5 Å or more from that, and the lowest way that was found out of the place in which it comes to rest. That can be the site of a host atom, which it has pushed away. These are single hops, often uphill or with neighbours moving too, and not a path across the film.", "method": "Plane-wave PAW DFT in our DFT code, in neutral cells at the host's own lattice, with a Gaussian smearing of 0.1 eV and no vibrational terms. r²SCAN relaxed the atoms to about 0.025 eV/Å, and ran climbing-image elastic bands to 0.06, at the one k-point (¼, ¼, ¼) and without the program's default test that a top has only one unstable direction. Its energies are single points with a search for lower electronic states, on a shifted 2×2×2 mesh, with a smooth cutoff centred on 510 eV, and are extrapolated to no smearing. PBEsol and RPBE have the same structures, scaled to the host's volume in that functional, with no relaxation or search of their own, so a very low barrier can come out negative. They start from r²SCAN's state, or for a foreign guest from V to Ni afresh, with a moment on it.", "search": "The learned potential PET-MAD-S 1.6 let the guest fall, up to six times, to any lower state that it found within 2 Å or behind a barrier under 0.3 eV. It then pulled it in up to 16 directions until it rested in a well 2 Å or more away, and relaxed up to six of those paths. r²SCAN ran up to four of the lowest. From r²SCAN's start, another learned potential then made bands to up to 32 points around the guest, and r²SCAN ran up to three of the lowest. Where r²SCAN met a lower start, both searches proposed again from there, for up to six rounds in all. r²SCAN's lowest band from the last start that moves the guest 1.8 Å or more is given, with any that ends in a well preferred. In 1 of the voids a like guest's result pointed to a much lower path or site, so its path, or its whole structure with this guest in its place, was tried too, with more rounds from any lower start. ", "definitions": "The solution energy is the cell's with the guest, less the host's and that of an atom of the guest's element. Where the host relaxed to a lower state once the guest was taken out, that state is the reference (host_settled_by_eV). The barrier is the path's top over its start, and the top over the element is the sum of those two. Any settling of the glass along the path counts in its top and end. An element's reference is its crystal, relaxed in each functional: hexagonal close-packed Ru. A rate is (kT/h) exp(−barrier/kT), with that prefactor assumed, for a guest that is already at the start. It ignores the hop back, and so is no rate of diffusion. Neighbours lie within 0.45 Å of the sum of the two covalent radii. Charges and volumes are Bader's, and are null where the program warned of unstable basins at or beside the guest, and for Be, whose charges proved erratic. Moments are Hirshfeld's, and in a host that is otherwise no magnet a small one on the cell alone may be an artefact. atoms_near lists those within 3.6 Å of the guest, by their x, y and z from it in Å. band is at the one k-point, and gives each image's distance of the guest from its start in Å, and its energy in eV. Of the other bands, an unfinished one was usually stopped as too high, so its top is no saddle, and one to no well ends under 0.05 eV below its top. band's_warnings are the program's own codes. estimated_change_at_a_relaxed_volume_eV comes from the pressures and the bulk modulus, and isn't included in any value.", "lab_check": "This missed its check. In 16 scored cases in glasses of metals alone, the main method's mean barrier was on average 48% from the measured activation energy of diffusion (Hahn et al., 1987; Dörner and Mehrer, 1991; Sharma et al., 1994; Faupel et al., 2003; Rigoni et al., 2024), and too low in all, where our mark was 20%. So these single hops' barriers and rates shouldn't be taken for those of long-range diffusion. Changes between guests in one glass were off by a mean of 0.18 eV, or 65% of their measured size, and 8 of the 8 over 0.3 eV had the right sign. Ag's mean barrier in CuZr was 32% over a doubtful measurement that we had set aside beforehand. No solution energy was checked.", "known_errors": "Sites differ, so in nitrides and carbides a case's mean solution energy has a standard error of about 0.24 eV (34% of its typical size), and its mean barrier one of 0.23 eV (18%). In other hosts those are 0.16 eV (26%) and 0.18 eV (16%). A missed path leaves a barrier too high, and a missed site leaves a solution energy too high and usually its barrier too low. A settling of the glass that no run exposed counts as binding, and leaves a solution energy too low. The later rounds of the search lowered the first round's top by over 0.1 eV in 161 of 791 voids. In 5% of hops the motion across the top is chiefly the host's, so the barrier of the guest's own step may differ. In 15 cases, a search twice as hard from another seed moved 90 solution energies by a mean of 0.24 eV (31% of their mean size): 22 down and 14 up by over 0.1 eV, and at worst by 2.0. It moved 88 barriers by a mean of 0.29 eV (22% of their mean size): 22 down and 24 up by over 0.1 eV, and at worst by 2.5. It moved those 15 cases' mean barriers by a mean of 0.16 eV (12% of their mean size). Going from the one k-point to the mesh moved 1309 barriers of voids and vacancies by a mean of 0.05 eV (5% of their mean size), and a 3×3×3 mesh then moved 16 voids' barriers by a mean of 0.02 eV (1% of their mean size). VASP's r²SCAN, on the same structures, differed from 23 barriers by a mean of 0.005 eV (0.5% of their mean size). The test of a top's order left 13 voids' barriers unchanged, 12 of them in metallic glasses. Three more, in trial cells of nitrides, gave no comparison, as the repeat found a lower start. No larger cell was tried.", "the_host": {"cells": "3 periodic cells with no surface, chosen from four or five for a low energy and no strong Bragg peak, though so small a cell can be partly ordered or demixed. Learned potentials quenched them from the melt (NEP89, under 1 GPa, at about 7 and 30 K/ps; PET-MAD-S 1.6 at about 50 K/ps). The learned PET-MAD-S 1.6 annealed each briefly and kept whichever of 570 or more local disturbances, swaps of unlike atoms among them, lowered it, and r²SCAN relaxed it to about zero stress. Such a glass can still settle further, and a deposited film can be more porous, less pure or crystalline.", "atoms_in_a_cell": {"Ru": 50, "Zr": 50}, "in_r²SCAN_without_spin": {"density_g_cm3": 8.82, "one_cell's_rough_bulk_modulus_GPa": 170, "states_at_the_Fermi_level_per_eV_and_atom": 0.71}}, "over_the_voids": {"solution_energy_eV": {"count": 6, "mean": {"r²SCAN": -0.11, "PBEsol": -0.17, "RPBE": -0.14}, "r²SCAN's_range": [-0.59], "r²SCAN's_standard_error": 0.12, "methods'_agreement_beyond_0.05_eV": {"on_each_member's_sign": {"agree": 5, "disagree": 0, "too_close_to_tell": 1}, "on_each_pair's_order": {"agree": 11, "disagree": 0, "too_close_to_tell": 4}}}, "barrier_eV": {"count": 6, "mean": {"r²SCAN": 0.99, "PBEsol": 1.02, "RPBE": 0.95}, "r²SCAN's_range": [1.48], "r²SCAN's_standard_error": 0.15, "methods'_agreement_beyond_0.05_eV": {"on_each_member's_sign": {"agree": 6, "disagree": 0}, "on_each_pair's_order": {"agree": 12, "disagree": 0, "too_close_to_tell": 3}}}, "top_over_the_element_eV": {"count": 6, "mean": {"r²SCAN": 0.88, "PBEsol": 0.85, "RPBE": 0.8}, "r²SCAN's_range": [0.64, 1.33], "r²SCAN's_standard_error": 0.11, "methods'_agreement_beyond_0.05_eV": {"on_each_member's_sign": {"agree": 6, "disagree": 0}, "on_each_pair's_order": {"agree": 10, "disagree": 2, "too_close_to_tell": 3}}}}, "voids": [{"cell": 1, "took_the_site_of_a_host_atom": "Ru", "solution_energy_eV": {"r²SCAN": -0.14, "RPBE": -0.19}, "barrier_eV": {"r²SCAN": 1.48, "PBEsol": 1.53, "RPBE": 1.44}, "top_over_the_element_eV": {"r²SCAN": 1.33, "PBEsol": 1.26, "RPBE": 1.25}, "end_over_start_eV": {"r²SCAN": 1.21, "PBEsol": 1.28, "RPBE": 1.2}, "log10_of_the_hop's_rate_per_s": {"100 °C": {"r²SCAN": -7.0, "PBEsol": -7.7, "RPBE": -6.6, "spread": 1.1}, "400 °C": {"r²SCAN": 2.1, "PBEsol": 1.7, "RPBE": 2.4, "spread": 0.7}}, "in_r²SCAN": {"start's_distance_from_the_void_Å": 1.8, "at_the_start": {"neighbours": {"Ru": {"count": 5, "shortest_Å": 2.65, "mean_Å": 2.91}, "Zr": {"count": 6, "shortest_Å": 2.68, "mean_Å": 2.85}}, "charge_e": -1.18, "volume_Å³": 21.1, "moment_μB": 0.0, "atoms_near": "Ru -0.41 -2.46 0.89; Zr 0.52 1.92 -1.80; Zr 0.46 1.61 2.17; Zr 2.68 0.66 -0.10; Ru 1.53 -0.91 2.17; Ru -2.45 0.88 -1.24; Zr 0.84 -2.01 -1.88; Zr -2.70 0.15 1.26; Ru -0.95 2.87 0.10; Zr -2.10 -1.94 -1.06; Ru 2.41 -2.09 0.14"}, "host_atoms_displaced_over_1_Å_at_the_start": {"Ru": 1}, "rise_in_the_cell's_pressure_on_insertion_GPa": 1.0, "estimated_change_at_a_relaxed_volume_eV": {"solution_energy": -0.04, "barrier": -0.02}, "at_the_top": {"neighbours": {"Ru": {"count": 5, "shortest_Å": 2.59, "mean_Å": 2.88}, "Zr": {"count": 5, "shortest_Å": 2.5, "mean_Å": 2.82}}, "charge_e": -0.97, "volume_Å³": 20.1, "moment_μB": 0.0, "atoms_near": "Zr -1.06 2.05 -0.96; Zr 1.48 1.70 1.20; Zr -0.73 -2.08 -1.33; Ru 1.04 -2.20 0.88; Ru 0.31 -0.55 2.67; Ru -1.68 -1.84 1.32; Zr 2.31 -0.91 -1.45; Ru -0.37 -0.07 -2.89; Ru 3.03 -0.49 1.31; Ru 1.42 1.73 -2.53; Zr -1.14 1.96 2.77"}, "moving_most_across_the_top": "the guest", "at_the_end": {"neighbours": {"Ru": {"count": 7, "shortest_Å": 2.58, "mean_Å": 2.91}, "Zr": {"count": 4, "shortest_Å": 2.55, "mean_Å": 2.61}}, "charge_e": -0.96, "volume_Å³": 19.0, "moment_μB": 0.0}, "jump_Å": 2.28, "neighbours_left_behind": 5, "other_atoms_that_moved_over_1_Å": ["Zr 1.3"], "band": [[0.0, 0.0], [0.1, 0.08], [0.2, 0.21], [0.6], [1.2, 1.27], [1.7, 1.4], [2.0, 1.29], [2.3, 1.16]], "other_bands'_tops_eV": ["1.40", "2.10 (unfinished)", "2.28 (unfinished)", "2.99 (unfinished)"], "moved_with_spin": false, "rise_in_the_cell's_pressure_from_start_to_top_GPa": 0.28}}, {"cell": 1, "solution_energy_eV": {"r²SCAN": -0.1, "PBEsol": -0.13, "RPBE": -0.13}, "barrier_eV": {"r²SCAN": 0.78, "PBEsol": 0.92, "RPBE": 0.77}, "top_over_the_element_eV": {"PBEsol": 0.79, "RPBE": 0.64}, "end_over_start_eV": {"r²SCAN": 0.2, "PBEsol": 0.28, "RPBE": 0.25}, "log10_of_the_hop's_rate_per_s": {"100 °C": {"r²SCAN": 2.4, "PBEsol": 0.5, "RPBE": 2.5, "spread": 2.0}, "400 °C": {"r²SCAN": 7.3, "PBEsol": 6.3, "RPBE": 7.4, "spread": 1.1}}, "in_r²SCAN": {"start's_distance_from_the_void_Å": 0.8, "at_the_start": {"neighbours": {"Ru": {"count": 2, "shortest_Å": 2.8, "mean_Å": 2.82}, "Zr": {"count": 8, "shortest_Å": 2.51, "mean_Å": 2.89}}, "charge_e": -1.61, "volume_Å³": 23.0, "moment_μB": 0.0, "atoms_near": "Zr -1.42 -1.69 1.18; Zr 2.32 0.98 0.04; Zr -0.33 2.68 -0.69; Zr -2.11 -0.25 -1.82; Ru -0.08 1.70 2.23; Ru -0.27 -2.36 -1.56; Zr 1.27 -0.63 2.64; Zr 0.96 -0.40 -2.94; Zr 2.10 -2.36 0.08; Zr -2.58 1.49 1.24"}, "host_atoms_displaced_over_1_Å_at_the_start": {}, "rise_in_the_cell's_pressure_on_insertion_GPa": 1.3, "estimated_change_at_a_relaxed_volume_eV": {"solution_energy": -0.06, "barrier": -0.02}, "at_the_top": {"neighbours": {"Ru": {"count": 3, "shortest_Å": 2.44, "mean_Å": 2.84}, "Zr": {"count": 6, "shortest_Å": 2.5, "mean_Å": 2.82}}, "charge_e": -1.28, "volume_Å³": 21.9, "moment_μB": 0.0, "atoms_near": "Ru -1.30 -1.32 -1.59; Zr 1.57 1.94 0.10; Zr 2.09 -1.43 0.61; Zr -2.22 -0.47 1.38; Ru -0.81 2.17 1.65; Zr 0.64 0.30 2.80; Zr 0.20 0.73 -2.88; Ru 1.60 -1.80 -2.15; Zr -2.78 0.90 -1.57; Ru 0.39 -2.62 2.16"}, "moving_most_across_the_top": "the guest", "at_the_end": {"neighbours": {"Ru": {"count": 4, "shortest_Å": 2.52, "mean_Å": 2.78}, "Zr": {"count": 6, "shortest_Å": 2.5, "mean_Å": 2.83}}, "charge_e": -1.16, "volume_Å³": 20.0, "moment_μB": 0.0}, "jump_Å": 2.82, "neighbours_left_behind": 5, "other_atoms_that_moved_over_1_Å": ["Zr 1.3", "Ru 1.0", "Zr 1.0"], "band": [[0.0, 0.0], [0.3, 0.2], [0.8, 0.59], [1.3, 0.84], [1.8, 0.7], [2.3, 0.4], [2.8, 0.22]], "other_bands'_tops_eV": ["0.84", "1.46 (unfinished)", "1.47 (unfinished)", "1.57 (unfinished)", "1.62 (unfinished)"], "moved_with_spin": false, "rise_in_the_cell's_pressure_from_start_to_top_GPa": 0.17}}, {"cell": 2, "solution_energy_eV": {"r²SCAN": -0.59, "RPBE": -0.6}, "barrier_eV": {"r²SCAN": 1.22, "PBEsol": 1.32, "RPBE": 1.14}, "top_over_the_element_eV": {"r²SCAN": 0.64, "RPBE": 0.54}, "end_over_start_eV": {"r²SCAN": 0.04, "PBEsol": 0.05, "RPBE": 0.0}, "log10_of_the_hop's_rate_per_s": {"100 °C": {"r²SCAN": -3.6, "PBEsol": -4.9, "RPBE": -2.5, "spread": 2.4}, "400 °C": {"r²SCAN": 4.0, "PBEsol": 3.3, "RPBE": 4.6, "spread": 1.3}}, "in_r²SCAN": {"start's_distance_from_the_void_Å": 1.3, "at_the_start": {"neighbours": {"Ru": {"count": 4, "shortest_Å": 2.62, "mean_Å": 2.85}, "Zr": {"count": 8, "shortest_Å": 2.68, "mean_Å": 3.01}}, "charge_e": -1.35, "volume_Å³": 21.7, "moment_μB": 0.0, "atoms_near": "Ru -1.10 2.35 0.37; Zr 1.90 -0.01 -1.89; Zr -1.77 -0.03 2.03; Zr 0.67 -2.67 -0.11; Ru -0.88 -0.90 -2.48; Ru -2.22 -1.70 -0.47; Zr 1.52 2.49 -0.04; Zr 2.64 -0.56 1.34; Ru 0.43 -1.61 2.69; Zr -0.59 1.80 -2.58; Zr 0.52 1.64 2.79; Zr -3.44 0.68 -0.48"}, "host_atoms_displaced_over_1_Å_at_the_start": {"Ru": 1}, "rise_in_the_cell's_pressure_on_insertion_GPa": 1.2, "estimated_change_at_a_relaxed_volume_eV": {"solution_energy": -0.05, "barrier": -0.04}, "at_the_top": {"neighbours": {"Ru": {"count": 3, "shortest_Å": 2.42, "mean_Å": 2.8}, "Zr": {"count": 6, "shortest_Å": 2.53, "mean_Å": 2.72}}, "charge_e": -1.41, "volume_Å³": 21.2, "moment_μB": 0.0, "atoms_near": "Ru -1.96 0.14 -1.41; Zr -0.13 1.20 2.23; Zr 2.07 -1.22 0.79; Zr 1.05 -0.23 -2.45; Zr -0.79 2.61 -0.61; Zr -2.46 -0.58 1.23; Zr -0.24 -2.84 -0.77; Ru -0.25 -2.15 2.04; Ru 2.49 1.59 0.65"}, "moving_most_across_the_top": "the guest", "at_the_end": {"neighbours": {"Ru": {"count": 4, "shortest_Å": 2.44, "mean_Å": 2.75}, "Zr": {"count": 6, "shortest_Å": 2.65, "mean_Å": 2.85}}, "charge_e": -1.07, "volume_Å³": 19.8, "moment_μB": 0.0}, "jump_Å": 2.69, "neighbours_left_behind": 7, "other_atoms_that_moved_over_1_Å": ["Ru 2.6", "Zr 2.2"], "band": [[0.0, 0.0], [0.3, 0.41], [0.5, 1.02], [0.5, 1.24], [0.6, 1.13], [1.0, 1.28], [1.1, 1.3], [1.7, 1.06], [2.2, 1.02], [2.7, 0.38], [2.7, 0.03]], "other_bands'_tops_eV": ["1.59 (unfinished)", "1.63 (unfinished)", "1.90 (unfinished)", "2.39 (unfinished)"], "moved_with_spin": false, "rise_in_the_cell's_pressure_from_start_to_top_GPa": 0.46}}, {"cell": 2, "solution_energy_eV": {"r²SCAN": 0.09, "PBEsol": 0.08, "RPBE": 0.03}, "barrier_eV": {"r²SCAN": 0.96, "PBEsol": 0.9, "RPBE": 0.89}, "top_over_the_element_eV": {"r²SCAN": 1.05, "PBEsol": 0.98, "RPBE": 0.92}, "end_over_start_eV": {"PBEsol": 0.22}, "log10_of_the_hop's_rate_per_s": {"100 °C": {"r²SCAN": 0.0, "PBEsol": 0.8, "RPBE": 0.9, "spread": 0.9}, "400 °C": {"r²SCAN": 6.0, "PBEsol": 6.4, "RPBE": 6.5, "spread": 0.5}}, "in_r²SCAN": {"start's_distance_from_the_void_Å": 1.3, "at_the_start": {"neighbours": {"Ru": {"count": 2, "shortest_Å": 2.49, "mean_Å": 2.86}, "Zr": {"count": 8, "shortest_Å": 2.46, "mean_Å": 2.87}}, "charge_e": -1.78, "volume_Å³": 23.5, "moment_μB": 0.0, "atoms_near": "Zr 2.19 -0.70 0.89; Ru -2.04 -0.10 1.43; Zr 1.39 -0.12 -2.24; Zr -1.72 -0.52 -2.02; Zr -1.66 2.27 -0.15; Zr 1.63 2.42 -0.43; Zr 0.53 -2.94 -0.70; Zr -0.41 -2.11 2.29; Zr 0.20 1.39 2.85; Ru -0.35 2.02 -2.51"}, "host_atoms_displaced_over_1_Å_at_the_start": {"Ru": 1}, "rise_in_the_cell's_pressure_on_insertion_GPa": 1.47, "estimated_change_at_a_relaxed_volume_eV": {"solution_energy": -0.07, "barrier": 0.01}, "at_the_top": {"neighbours": {"Ru": {"count": 3, "shortest_Å": 2.53, "mean_Å": 2.73}, "Zr": {"count": 5, "shortest_Å": 2.51, "mean_Å": 2.68}}, "charge_e": -1.18, "volume_Å³": 20.0, "moment_μB": 0.0, "atoms_near": "Zr 1.73 1.12 -1.43; Zr -2.12 0.66 -1.19; Ru -1.56 -2.00 -0.09; Zr 0.08 -0.32 2.53; Zr 1.71 -2.08 0.26; Ru 2.04 1.29 1.38; Ru 0.18 2.81 0.61; Zr 0.67 -1.58 -2.58; Ru -0.87 2.95 -1.69; Ru -0.66 0.57 -3.40; Ru -3.27 0.06 1.40"}, "moving_most_across_the_top": "the guest", "at_the_end": {"neighbours": {"Ru": {"count": 5, "shortest_Å": 2.66, "mean_Å": 2.8}, "Zr": {"count": 6, "shortest_Å": 2.46, "mean_Å": 2.93}}, "charge_e": -1.08, "volume_Å³": 20.1, "moment_μB": 0.0}, "jump_Å": 2.64, "neighbours_left_behind": 5, "other_atoms_that_moved_over_1_Å": ["Zr 1.0"], "band": [[0.0, 0.0], [0.1, 0.1], [0.4, 0.3], [0.7, 0.46], [1.2, 0.78], [1.5, 0.88], [1.8, 0.93], [2.1, 0.73], [2.5, 0.39], [2.5, 0.39], [2.6, 0.32]], "other_bands'_tops_eV": ["0.93", "0.93", "0.93", "1.08 (unfinished)", "1.46 (unfinished)", "1.42 (unfinished)"], "proposed_paths_that_gave_no_band": 1, "moved_with_spin": false, "rise_in_the_cell's_pressure_from_start_to_top_GPa": -0.14}}, {"cell": 3, "solution_energy_eV": {"PBEsol": 0.09, "RPBE": 0.18}, "barrier_eV": {"PBEsol": 0.56, "RPBE": 0.51}, "top_over_the_element_eV": {"PBEsol": 0.64, "RPBE": 0.69}, "end_over_start_eV": {"PBEsol": -0.54, "RPBE": -0.5}, "log10_of_the_hop's_rate_per_s": {"100 °C": {"r²SCAN": 7.0, "PBEsol": 5.4, "RPBE": 6.1, "spread": 1.6}, "400 °C": {"r²SCAN": 9.9, "PBEsol": 9.0, "RPBE": 9.4, "spread": 0.9}}, "in_r²SCAN": {"start's_distance_from_the_void_Å": 0.7, "at_the_start": {"neighbours": {"Ru": {"count": 5, "shortest_Å": 2.46, "mean_Å": 2.74}, "Zr": {"count": 6, "shortest_Å": 2.55, "mean_Å": 2.81}}, "charge_e": -1.04, "volume_Å³": 18.5, "moment_μB": 0.0, "atoms_near": "Ru -2.20 0.13 -1.09; Zr 2.04 1.51 -0.25; Zr -0.11 -1.98 -1.79; Ru 2.20 -1.44 0.49; Zr -0.99 2.47 0.49; Ru 0.87 1.29 2.27; Zr 0.19 -1.39 2.40; Ru -1.50 -2.40 0.47; Ru 2.03 -0.50 -2.07; Zr -0.09 1.47 -2.63; Zr -2.83 -0.37 1.35"}, "host_atoms_displaced_over_1_Å_at_the_start": {"Ru": 3}, "rise_in_the_cell's_pressure_on_insertion_GPa": 0.78, "estimated_change_at_a_relaxed_volume_eV": {"solution_energy": -0.02, "barrier": 0.0}, "at_the_top": {"neighbours": {"Ru": {"count": 3, "shortest_Å": 2.53, "mean_Å": 2.87}, "Zr": {"count": 6, "shortest_Å": 2.53, "mean_Å": 2.75}}, "charge_e": -1.34, "volume_Å³": 21.7, "moment_μB": 0.0, "atoms_near": "Ru -2.05 -0.78 -1.25; Zr -0.26 2.47 0.49; Zr 0.45 -2.12 -1.50; Zr 2.51 0.90 -0.13; Zr -2.17 -0.77 1.52; Zr 1.02 -1.53 2.16; Ru 1.42 1.18 2.30; Zr 0.72 1.24 -2.74; Ru -0.95 -2.86 0.84; Ru 2.65 -0.85 -2.13; Ru 3.01 -1.91 0.42"}, "moving_most_across_the_top": "the guest", "at_the_end": {"neighbours": {"Ru": {"count": 3, "shortest_Å": 3.03, "mean_Å": 3.1}, "Zr": {"count": 7, "shortest_Å": 2.52, "mean_Å": 2.75}}, "charge_e": -1.71, "volume_Å³": 22.9, "moment_μB": 0.0}, "jump_Å": 3.44, "neighbours_left_behind": 6, "other_atoms_that_moved_over_1_Å": ["Ru 1.6", "Zr 1.3", "Zr 1.0"], "band": [[0.0, 0.0], [0.1, 0.19], [0.2, 0.2], [0.8], [1.2, 0.54], [1.4, 0.53], [1.6, 0.45], [2.2, 0.44], [2.6, 0.05], [3.0, -0.29], [3.4, -0.54]], "other_bands'_tops_eV": ["0.84", "0.89 (unfinished)", "1.01 (unfinished)", "1.01 (unfinished)", "1.08 (unfinished)", "1.56 (unfinished)"], "moved_with_spin": false, "rise_in_the_cell's_pressure_from_start_to_top_GPa": 0.06}}, {"cell": 3, "solution_energy_eV": {"r²SCAN": -0.19, "PBEsol": -0.16, "RPBE": -0.15}, "barrier_eV": {"r²SCAN": 1.06, "PBEsol": 0.89, "RPBE": 0.93}, "top_over_the_element_eV": {"r²SCAN": 0.86, "PBEsol": 0.73, "RPBE": 0.78}, "end_over_start_eV": {"r²SCAN": 0.73, "PBEsol": 0.68, "RPBE": 0.66}, "log10_of_the_hop's_rate_per_s": {"100 °C": {"r²SCAN": -1.4, "PBEsol": 0.8, "RPBE": 0.3, "spread": 2.2}, "400 °C": {"r²SCAN": 5.2, "PBEsol": 6.5, "RPBE": 6.2, "spread": 1.3}}, "in_r²SCAN": {"start's_distance_from_the_void_Å": 0.9, "at_the_start": {"neighbours": {"Ru": {"count": 5, "shortest_Å": 2.59, "mean_Å": 2.94}, "Zr": {"count": 6, "shortest_Å": 2.52, "mean_Å": 2.78}}, "charge_e": -1.22, "volume_Å³": 20.6, "moment_μB": 0.0, "atoms_near": "Zr -0.17 1.40 2.09; Ru -0.58 -2.52 -0.09; Zr 2.28 0.72 -0.99; Zr -1.12 1.93 -1.40; Zr 1.48 -1.71 1.47; Ru -2.26 -0.72 -1.30; Ru 2.33 1.12 1.65; Zr -0.05 -0.73 -3.03; Ru -2.68 1.44 0.68; Zr -2.22 -1.25 1.82; Ru 1.14 2.99 -0.38"}, "host_atoms_displaced_over_1_Å_at_the_start": {}, "rise_in_the_cell's_pressure_on_insertion_GPa": 0.97, "estimated_change_at_a_relaxed_volume_eV": {"solution_energy": -0.03, "barrier": 0.01}, "at_the_top": {"neighbours": {"Ru": {"count": 5, "shortest_Å": 2.54, "mean_Å": 2.94}, "Zr": {"count": 6, "shortest_Å": 2.58, "mean_Å": 2.85}}, "charge_e": -1.12, "volume_Å³": 20.5, "moment_μB": 0.0, "atoms_near": "Ru -1.51 1.24 1.62; Zr 0.43 2.53 -0.34; Zr -2.30 -1.24 0.23; Zr 1.86 -1.85 -0.13; Ru -0.36 -2.22 -1.71; Zr 1.33 0.27 -2.56; Ru 2.69 0.98 -0.64; Zr -0.24 -1.36 2.77; Ru -2.33 1.91 -0.86; Ru -0.23 -3.13 0.87; Zr 2.32 0.60 2.25; Ru -1.89 -0.41 -2.78"}, "moving_most_across_the_top": "the guest", "at_the_end": {"neighbours": {"Ru": {"count": 4, "shortest_Å": 2.49, "mean_Å": 2.92}, "Zr": {"count": 6, "shortest_Å": 2.54, "mean_Å": 2.78}}, "charge_e": -1.26, "volume_Å³": 20.6, "moment_μB": 0.0}, "jump_Å": 3.02, "neighbours_left_behind": 7, "other_atoms_that_moved_over_1_Å": ["Zr 1.5"], "band": [[0.0, 0.0], [0.2, 0.21], [0.2, 0.56], [0.8, 0.77], [1.6, 1.11], [2.4, 0.83], [2.9, 1.08], [3.1, 0.91], [3.4, 0.72], [3.1, 0.78], [3.0, 0.63]], "other_bands'_tops_eV": ["1.11", "1.04 (to no well)", "1.37 (unfinished)", "1.55 (unfinished)", "1.77 (unfinished)", "1.77 (unfinished)"], "moved_with_spin": false, "rise_in_the_cell's_pressure_from_start_to_top_GPa": -0.23}}], "run_times": ["a search for paths on the learned potential PET-MAD-S 1.6 (101 atoms): 2,976 s on 16 vCPUs (AMD EPYC).", "r²SCAN relaxations and elastic bands in our DFT code, for a guest in a void, 6 runs (101 atoms): 32 to 96 s each on one H100.", "searches for saddles and their ends with a learned potential, and not DFT, 9 runs (101 atoms): 78 to 175 s each on one shared H100.", "r²SCAN relaxations and elastic bands in our DFT code, for a guest in a void, 15 runs (101 atoms): 59 to 101 s each on one H200.", "searches for lower electronic states, and single points in r²SCAN, PBEsol and RPBE, in our DFT code, 7 runs (100 to 101 atoms): 42 to 127 s each on one H200.", "a search for paths on the learned potential PET-MAD-S 1.6, 4 runs (101 atoms): 979 to 3,610 s each on 4 vCPUs (AMD EPYC).", "searches for lower electronic states, and single points in r²SCAN, PBEsol and RPBE, in our DFT code, 2 runs (100 to 101 atoms): 48 to 104 s each on one H100.", "r²SCAN relaxation of an element's crystal in our DFT code (2 atoms): 12 s on 8 vCPUs (AMD EPYC).", "PBEsol relaxation of an element's crystal in our DFT code (2 atoms): 9 s on 8 vCPUs (AMD EPYC).", "RPBE relaxation of an element's crystal in our DFT code (2 atoms): 8 s on 8 vCPUs (AMD EPYC)."]}